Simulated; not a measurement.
{"formula": "CaBiO3", "space_group": "C2/c", "property": "Bader charges", "method": {"name": "r²SCAN, with Bader's analysis of the density", "program": "our DFT code", "known_error": "In our tests on over 100 crystals, our DFT code's and VASP's mean charges of an element differed by 0.01 e in the median, and by about 0.3 e at most, in perchlorates, where our DFT code's match a calculation with all the electrons."}, "notes": ["Sites are numbered by element in the order of the structure's list, and are given only where an element's atoms differ by 0.05 e or more.", "A Bader charge is not an oxidation state: in a salt it's usually smaller, and in an alloy it also counts how the atoms share the space.", "Our own script averages the atoms' charges, and gives any maximum of the density on a bond between two like atoms of a non-metal or metalloid to those atoms.", "The values leave out spin–orbit coupling.", "The remaining notes are on the crystal's structure and ground state.", "The gap in r²SCAN is typically 20 to 30% too narrow, by our tests."], "structure": {"cell": {"a": 10.481, "b": 5.914, "c": 10.019, "beta": 110.29}, "sites": [["Ca", "8f", 0.1439, 0.1821, 0.6238], ["Bi", "4c", 0.25, 0.25, 0], ["Bi", "4e", 0, 0.2913, 0.25], ["O", "8f", 0.0695, 0.2267, 0.0521], ["O", "8f", 0.1572, 0.4344, 0.8097], ["O", "8f", 0.1883, 0.057, 0.3906]], "relaxed_in": "r²SCAN", "starting_structure": "a calculated one from the Alexandria database"}, "values": {"mean_charges_e": {"Ca": 1.61, "Bi": 2.25, "O": -1.29}, "charges_of_unlike_sites_e": {"Bi1": 2.53, "Bi2": 1.96}, "mean_basin_volumes_Å3": {"Ca": 12.4, "Bi": 15.4, "O": 15.0}}, "ground_state": {"method": "r²SCAN", "program": "our DFT code", "energy_above_hull_meV_per_atom": 39, "magnetic_order": "none"}, "notes_on_the_results": {"notes": ["The remaining notes are on the crystal's structure and ground state.", "Another structure of this formula, one from OQMD in space group R3, lies 39 meV per atom below the crystal."]}, "run_times": {"this_property": ["Our DFT code, r²SCAN single point with Bader charges (20 atoms, 160 k-points): 15 s on 16 vCPUs (Intel Xeon)."]}}